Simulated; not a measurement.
{"formula": "SrBi2Nb2O9", "space_group": "Cmc2_1", "property": "spontaneous polarisation and its reversal", "method": {"name": "r²SCAN, by the Berry phase along a path from a relaxed non-polar structure, at 0 K", "program": "The DFT code, with our own scripts for that structure, the path, the branch and the barrier", "known_error": "In our tests on 22 ferroelectric phases, the polarisation at 0 K was typically 28% from the one measured at finite temperature and usually too high, by half or more in all five with barriers under 5 meV per atom. At worst it was 6.6 times the measured one in SrBi₂Ta₂O₉ and 3.5 times in Sn₂P₂S₆, or 1.9 and 2.3 times other published values, which we took up only after seeing those misses. No measurement tests the barrier or the field."}, "notes": ["The polarisation is the change from the reference, a non-polar structure halfway to the reversed crystal, on the one branch that the Berry phase follows over 7 points of a path from there to the crystal, which are interpolated and not relaxed. It is the charge that this route carries, and one that moves other atoms, or turns whole molecules, can give another size or the opposite sign.", "The reference was relaxed with its symmetry held, and is given with its own axes, origin and order of sites.", "The shifts of the crystal's sites run from the reference to the crystal, and are measured from the mean of the O atoms.", "The reference is the top of the path. Another route could be easier.", "The ideal field comes from the path's steepest slope of the energy against the polarisation, with the whole crystal turning over at once. Real crystals switch at far lower fields, by moving the walls between domains, if they don't break down first.", "Where a cation has a lone pair, as Pb, Bi and Sn can, r²SCAN can greatly overstate the polar distortion, as it did in PbTiO₃ and Sn₂P₂S₆.", "The values leave out spin–orbit coupling."], "values": {"spontaneous_polarisation_μC_per_cm2": 54.5, "switching_barrier_upper_bound_meV_per_atom": 7.6, "polar_well_depth_upper_bound_meV_per_atom": 7.6, "ideal_switching_field_upper_bound_MV_per_cm": 2.5, "its_components_along_the_axes_μC_per_cm2": {"c": 54.5}, "quanta_between_branches_μC_per_cm2": {"c": 23.0}, "shifts_along_the_polarisation_Å": {"Sr": 0.11, "Bi": 0.54, "Nb": 0.09, "O1": -0.09, "O2": 0.04, "O3": -0.18, "O4": -0.11, "O5": 0.29}, "reference_band_gap_eV": 2.23, "reference_energy_above_the_crystal_meV_per_atom": 7.6, "reference_structure": {"space_group": "Cmcm", "cell": {"a": 24.881, "b": 5.557, "c": 5.54}, "sites": [["Sr", "4c", 0, 0.2478, 0.25], ["Bi", "8g", 0.2, 0.2895, 0.25], ["Nb", "8g", 0.0845, 0.7469, 0.25], ["O", "4c", 0, 0.7966, 0.25], ["O", "8e", 0.0857, 0, 0], ["O", "8e", 0.2493, 0, 0], ["O", "8e", 0.4325, 0, 0], ["O", "8g", 0.158, 0.6726, 0.25]]}}, "structure": {"cell": {"a": 24.981, "b": 5.573, "c": 5.591}, "sites": [["Sr", "4a", 0, 0.25, 0], ["Bi", "8b", 0.1998, 0.2188, 0.078], ["Nb", "8b", 0.0835, 0.2504, 0.4966], ["O", "4a", 0, 0.297, 0.4636], ["O", "8b", 0.0675, 0.0188, 0.7378], ["O", "8b", 0.0847, 0.4754, 0.1987], ["O", "8b", 0.1567, 0.1833, 0.4613], ["O", "8b", 0.2501, 0.479, 0.2829]], "relaxed_in": "r²SCAN", "starting_structure": "a calculated one from the Materials Project"}, "ground_state": {"method": "r²SCAN", "program": "dft", "energy_above_hull_meV_per_atom": 0, "magnetic_order": "none"}, "notes_on_the_results": {"notes": ["The path has a gap at every point that was calculated.", "Another reference, in space group Cmce, lies 22.2 meV per atom above the crystal. Its unrelaxed path's barrier is 22.2 meV per atom. It gives the same polarisation.", "The remaining notes are on the crystal's structure and ground state.", "Without spin–orbit coupling, a wide gap in r²SCAN of an oxide of Bi is typically within about 10% of the measured edge of absorption."]}, "run_times": {"this_property": ["r²SCAN relaxation, 3 runs (28 atoms): from 11 s (100 k-points, 2 steps) to 15 s (36 k-points, 9 steps) on 16 vCPUs (AMD EPYC), summing to 40 s.", "r²SCAN single point (28 atoms, 100 k-points): 11 s on 16 vCPUs (AMD EPYC).", "r²SCAN single point with band energies, 3 runs (28 atoms): from 9 s (32 k-points, bands at 16 k-points) to 16 s (32 k-points, bands at 46 k-points) on 16 vCPUs (AMD EPYC), summing to 38 s.", "r²SCAN single point with band energies (28 atoms, 36 k-points, bands at 4 k-points): 22 s on 4 vCPUs (AMD EPYC).", "r²SCAN single point with Berry-phase polarisation, 13 runs (28 atoms, 5×5×5 k-mesh): 51 to 74 s each on 16 vCPUs (AMD EPYC), summing to 14 min.", "Together these used 4.1 vCPU-hours."]}}